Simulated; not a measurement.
{"formula": "K3(HF)2(HSO4)(SO4)", "space_group": "C2", "property": "electric field gradients and quadrupole couplings", "method": {"name": "r²SCAN", "program": "dft", "known_error": "In our tests on 74 crystals, 83 quadrupole couplings of various elements lay typically 10% from the measured ones, and within 25% four times in five, though small ones can be far off."}, "notes": ["The gradients are for atoms at rest. Vzz is the tensor's principal value of largest size. A coupling is the size of eQVzz/h, for the isotope's tabulated quadrupole moment Q (Stone, IAEA, INDC(NDS)-0833, 2021). A site's number counts its element's sites in the structure's order.", "Our tests had no ²H. Where water or a CH₃, NH₃ or NH₄ group turns, a measured coupling is an average, and can be far smaller.", "The remaining notes are on the crystal's structure and ground state.", "The gap in r²SCAN is typically 20 to 30% too narrow, by our tests."], "caution": "Some of these results are doubtful; see the notes after them.", "values": {"sites": {"K1": {"Vzz_1e21_V_per_m2": 0.77, "asymmetry": 0.09, "Vzz_axis": "at 62° to its shortest bond (to F)", "isotope": "39K", "quadrupole_coupling_size_MHz": 1.12, "highest_NQR_line_MHz": 0.562}, "K2": {"Vzz_1e21_V_per_m2": 1.07, "asymmetry": 0.65, "Vzz_axis": "at 75° to its shortest bond (to F)", "isotope": "39K", "quadrupole_coupling_size_MHz": 1.55, "highest_NQR_line_MHz": 0.83}, "K3": {"Vzz_1e21_V_per_m2": -0.81, "asymmetry": 0.33, "Vzz_axis": "at 77° to its shortest bond (to F)", "isotope": "39K", "quadrupole_coupling_size_MHz": 1.18, "highest_NQR_line_MHz": 0.599}, "K4": {"Vzz_1e21_V_per_m2": 0.51, "asymmetry": 0.3, "Vzz_axis": "at 74° to its shortest bond (to O)", "isotope": "39K", "quadrupole_coupling_size_MHz": 0.747, "highest_NQR_line_MHz": 0.379}, "H1": {"Vzz_1e21_V_per_m2": 1.71, "asymmetry": 0.06, "isotope": "2H", "quadrupole_coupling_size_MHz": 0.118, "highest_NQR_line_MHz": 0.091}, "H2": {"Vzz_1e21_V_per_m2": 2.4, "asymmetry": 0.15, "isotope": "2H", "quadrupole_coupling_size_MHz": 0.166, "highest_NQR_line_MHz": 0.131}, "H3": {"Vzz_1e21_V_per_m2": 1.93, "asymmetry": 0.05, "isotope": "2H", "quadrupole_coupling_size_MHz": 0.133, "highest_NQR_line_MHz": 0.102}, "S1": {"Vzz_1e21_V_per_m2": -1.67, "asymmetry": 0.36, "isotope": "33S", "quadrupole_coupling_size_MHz": 2.8, "highest_NQR_line_MHz": 1.43}, "S2": {"Vzz_1e21_V_per_m2": 5.57, "asymmetry": 0.09, "isotope": "33S", "quadrupole_coupling_size_MHz": 9.34, "highest_NQR_line_MHz": 4.68}, "O1": {"Vzz_1e21_V_per_m2": 13.9, "asymmetry": 0.23, "isotope": "17O", "quadrupole_coupling_size_MHz": 8.58, "highest_NQR_line_MHz": 2.55}, "O2": {"Vzz_1e21_V_per_m2": 14.5, "asymmetry": 0.85, "isotope": "17O", "quadrupole_coupling_size_MHz": 8.98, "highest_NQR_line_MHz": 2.43}, "O3": {"Vzz_1e21_V_per_m2": 13.8, "asymmetry": 0.18, "isotope": "17O", "quadrupole_coupling_size_MHz": 8.51, "highest_NQR_line_MHz": 2.54}, "O4": {"Vzz_1e21_V_per_m2": 13.3, "asymmetry": 0.17, "isotope": "17O", "quadrupole_coupling_size_MHz": 8.24, "highest_NQR_line_MHz": 2.46}, "O5": {"Vzz_1e21_V_per_m2": 12.8, "asymmetry": 0.13, "isotope": "17O", "quadrupole_coupling_size_MHz": 7.95, "highest_NQR_line_MHz": 2.38}, "O6": {"Vzz_1e21_V_per_m2": 12.8, "asymmetry": 0.11, "isotope": "17O", "quadrupole_coupling_size_MHz": 7.93, "highest_NQR_line_MHz": 2.37}, "O7": {"Vzz_1e21_V_per_m2": 13.1, "asymmetry": 0.05, "isotope": "17O", "quadrupole_coupling_size_MHz": 8.08, "highest_NQR_line_MHz": 2.42}, "O8": {"Vzz_1e21_V_per_m2": 13.0, "asymmetry": 0.13, "isotope": "17O", "quadrupole_coupling_size_MHz": 8.03, "highest_NQR_line_MHz": 2.4}, "F1": {"Vzz_1e21_V_per_m2": 15.8, "asymmetry": 0.03}, "F2": {"Vzz_1e21_V_per_m2": 16.8, "asymmetry": 0.02}}}, "structure": {"cell": {"a": 20.543, "b": 6.138, "c": 8.217, "beta": 109.89}, "sites": [["K", "2a", 0, 0, 0], ["K", "2b", 0, 0.227, 0.5], ["K", "4c", 0.16, 0.4495, 0.0707], ["K", "4c", 0.2283, 0.4575, 0.6632], ["H", "4c", 0.0061, 0.4783, 0.1759], ["H", "4c", 0.0816, 0.7635, 0.6523], ["H", "4c", 0.1335, 0.1098, 0.3646], ["S", "4c", 0.0996, 0.7257, 0.3572], ["S", "4c", 0.1524, 0.9511, 0.862], ["O", "4c", 0.0572, 0.6292, 0.1868], ["O", "4c", 0.0789, 0.8552, 0.7521], ["O", "4c", 0.0802, 0.9607, 0.3566], ["O", "4c", 0.0833, 0.6119, 0.4976], ["O", "4c", 0.1452, 0.9946, 0.0297], ["O", "4c", 0.163, 0.1478, 0.7754], ["O", "4c", 0.1729, 0.7065, 0.3778], ["O", "4c", 0.2032, 0.7803, 0.8703], ["F", "4c", 0.0298, 0.36, 0.8373], ["F", "4c", 0.1695, 0.2215, 0.3676]], "relaxed_in": "r²SCAN", "starting_structure": "a measured one from the Crystallography Open Database"}, "ground_state": {"method": "r²SCAN", "program": "dft", "energy_above_hull_meV_per_atom": 0, "magnetic_order": "none"}, "notes_on_the_results": {"notes": ["Where the asymmetry is near 1, Vzz's sign and axis say little."]}, "run_times": {"this_property": ["r²SCAN single point with electric field gradients (36 atoms, 80 k-points): 21 s on 16 vCPUs (AMD EPYC)."]}}